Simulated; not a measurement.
{"material": "KNbO₃/Ba₀.₅Pb₀.₅Hf₀.₇₅Ti₀.₂₅O₃ on KNbO₃(001)", "family": "junctions of perovskite oxides", "design": {"substrate": "KNbO3", "face": "001", "first": "KNbO3", "second": "Ba0.5Pb0.5Hf0.75Ti0.25O3"}, "junction": "KNbO₃/Ba₀.₅Pb₀.₅Hf₀.₇₅Ti₀.₂₅O₃ on KNbO₃(001)", "structure": "perovskite", "substrate": "KNbO₃", "face": "(001)", "method": {"program": "dft", "version": "0.2.0 for most permittivities and relaxations of superlattices", "settings": "PAW at 520 eV. Each layer is relaxed in r²SCAN as a strained bulk crystal. Its band edges are those of a dielectric-dependent hybrid, which is PBE0 with its share of exact exchange set once to the inverse of the layer's electronic permittivity in r²SCAN. r²SCAN adds the shifts from a finer k-mesh and from spin–orbit coupling. The potentials at the atoms of an r²SCAN superlattice line up the two layers, whose middles are held while the interfaces relax, and the barriers are the mean of its two interfaces'."}, "check_against_measurements": {"summary": "The barrier for holes was compared with five measured junctions (Schafranek et al., 2011; Treske et al., 2015; Baniecki et al., 2017; Kim et al., 2019; Hoffmann et al., 2026), which are too few for a verdict. Two of the five are photoemission values that their authors think 0.3 and 0.4 eV too small, and two more junctions were left out since laboratories disagree. Its mean error was 0.58 eV in a value, more than the measured values' mean size of 0.34 eV, and 0.43 eV in a change between two junctions, which beats predicting no change (0.73 eV) only through one of the five. Two barriers calculated as 1.1 eV were measured as 0.16 and 0.30 eV, and one calculated as −0.54 eV as 0.15 eV. HSE06, which hadn't been chosen beforehand, did better on the same five, with 0.37 eV in a value and 0.16 eV in a change. The barrier for electrons did worse than predicting no change, with a mean error of 1.2 eV on six junctions, whose values were derived from valence offsets and gaps, or from tunnelling fits that their authors call underestimates (Kim et al., 2017 and 2019; Cho et al., 2021). Alloys and the gaps are unchecked.", "properties": {"barrier for holes": {"bar": "missed, with too few cases, an error in a change of 0.43 eV, against a bar of 0.35 and 0.73 for predicting no change, and an error in a value of 0.58 eV, against a bar of 0.17", "least_change_taken_as_resolved": "0.75 eV"}}, "failed": {"barrier for electrons": "an error in a change of 0.83 eV, against a bar of 0.13 and 0.27 for predicting no change"}}, "warnings": "An alloy is one small ordered cell, the interfaces are undoped, and the atoms don't vibrate. Whether a layer could be grown, or would relax its strain, separate or take another structure, is untested. Each bulk layer keeps a centre of inversion, so a ferroelectric is calculated unpolarised. The superlattice's free planes can polarise. In five junctions with a titanate, barring their moves in the plane changed the r²SCAN line-up by up to 0.05 eV. Relaxed in the DFT code's r²SCAN, eleven alloys' lattice constants lay from 0.1% below to 0.8% above the interpolated ones, so an alloy's strains can be out by that much. Two B cations in equal amounts are in rock-salt order, whose gap may be far from a random alloy's. The layers share an AO plane at one interface and a BO₂ plane at the other, and the barriers are the mean of the two. Those planes leave no charge even where the cations' valences differ, so any electron gas is left out.", "definitions": "The barrier for electrons is the second layer's conduction edge less the first's, and that for holes is the first's valence edge less the second's. Of the four methods, the last is the result, and the only one that the check against measurements speaks of. The substrate only sets the lattice in the plane. Strain is positive under tension, against a lattice that in an alloy is interpolated linearly between calculated ones.", "barriers_from_the_first_layer_into_the_second_eV": {"r²SCAN": {"electrons": 1.217, "holes": -0.51}, "HSE06": {"electrons": 1.438, "holes": -0.766}, "dielectric-dependent hybrid": {"electrons": 1.409, "holes": -0.645}, "that hybrid with spin–orbit coupling": {"electrons": 1.427, "holes": -0.643}}, "calculated_alignment": "staggered (type II)", "layers": [{"material": "KNbO₃", "is_an_ordered_model_of_an_alloy": false, "strains_along_the_cell_vectors_in_the_plane_percent": [0.0, 0.0], "principal_strains_in_the_plane_percent": [0.0, 0.0], "strain_along_the_growth_percent": 0.0, "mean_bonds_A": {"Nb–O": 1.998}, "mean_B_O_B_angles_degrees": {"in the plane": 180.0, "across the plane": 180.0}, "electronic_permittivity_r2scan": 5.73, "share_of_exact_exchange": 0.174, "orbitals_of_the_edges_r2scan": {"valence": {"O 2p": 1.0}, "conduction": {"Nb 4d": 1.0}}, "gap_eV": {"r²SCAN": 1.947, "HSE06": 2.828, "dielectric-dependent hybrid": 2.934, "that hybrid with spin–orbit coupling": 2.889}, "structure_before_relaxing_A": {"symbols": ["O", "O", "O", "O", "O", "O", "O", "O", "O", "O", "O", "O", "Nb", "Nb", "Nb", "Nb", "K", "K", "K", "K"], "cell": [[5.652, 0.0, 0.0], [0.0, 5.652, 0.0], [0.0, 0.0, 7.992]], "positions": [[1.2717, 1.5543, -0.199828], [4.0977, 1.2717, 0.199828], [1.5543, 4.3803, -0.199828], [4.3803, 4.0977, 0.199828], [0.28256, 0.0, 1.998], [2.54344, 2.826, 1.998], [1.2717, 1.5543, 4.195828], [4.0977, 1.2717, 3.796172], [1.5543, 4.3803, 4.195828], [4.3803, 4.0977, 3.796172], [-0.28256, 0.0, 5.994], [3.10856, 2.826, 5.994], [0.0, 0.0, 0.0], [2.826, 2.826, 0.0], [0.0, 0.0, 3.996], [2.826, 2.826, 3.996], [2.826, 0.0, 1.998], [0.0, 2.826, 1.998], [2.826, 0.0, 5.994], [0.0, 2.826, 5.994]]}, "structure_after_relaxing_A": {"symbols": ["O", "O", "O", "O", "O", "O", "O", "O", "O", "O", "O", "O", "Nb", "Nb", "Nb", "Nb", "K", "K", "K", "K"], "cell": [[5.652, 0.0, 0.0], [0.0, 5.652, 0.0], [0.0, 0.0, 7.992261]], "positions": [[1.413109, 1.412932, 7.992041], [4.239109, 1.413068, 0.00022], [1.412891, 4.238932, 7.992041], [4.238891, 4.239068, 0.00022], [-0.000508, -0.000347, 1.998065], [2.826508, 2.825653, 1.998065], [1.413109, 1.412932, 3.99635], [4.239109, 1.413068, 3.99591], [1.412891, 4.238932, 3.99635], [4.238891, 4.239068, 3.99591], [5.652508, 0.000347, 5.994196], [2.825492, 2.826347, 5.994196], [0.0, -0.0, 0.0], [2.826, 2.826, 0.0], [0.0, -0.0, 3.99613], [2.826, 2.826, 3.99613], [2.825328, -0.000307, 1.998065], [0.000672, 2.825693, 1.998065], [2.826672, 0.000307, 5.994196], [-0.000672, 2.826307, 5.994196]]}}, {"material": "Ba₀.₅Pb₀.₅Hf₀.₇₅Ti₀.₂₅O₃", "is_an_ordered_model_of_an_alloy": true, "strains_along_the_cell_vectors_in_the_plane_percent": [-2.5, -2.5], "principal_strains_in_the_plane_percent": [-2.5, -2.5], "strain_along_the_growth_percent": 2.39, "mean_bonds_A": {"Hf–O": 2.071, "Ti–O": 1.979}, "mean_B_O_B_angles_degrees": {"in the plane": 165.8, "across the plane": 173.7}, "electronic_permittivity_r2scan": 5.4, "share_of_exact_exchange": 0.185, "orbitals_of_the_edges_r2scan": {"valence": {"O 2p": 0.771, "Pb 6s": 0.222}, "conduction": {"O 2p": 0.016, "Hf 5d": 0.224, "Ti 3d": 0.741, "Pb 6p": 0.014}}, "gap_eV": {"r²SCAN": 2.654, "HSE06": 3.501, "dielectric-dependent hybrid": 3.699, "that hybrid with spin–orbit coupling": 3.674}, "structure_before_relaxing_A": {"symbols": ["O", "O", "O", "O", "O", "O", "O", "O", "O", "O", "O", "O", "Hf", "Hf", "Hf", "Ti", "Ba", "Pb", "Ba", "Pb"], "cell": [[5.652, 0.0, 0.0], [0.0, 5.652, 0.0], [0.0, 0.0, 8.32355]], "positions": [[1.2717, 1.5543, -0.208094], [4.0977, 1.2717, 0.208094], [1.5543, 4.3803, -0.208094], [4.3803, 4.0977, 0.208094], [0.282593, 0.0, 2.080888], [2.543407, 2.826, 2.080888], [1.2717, 1.5543, 4.369869], [4.0977, 1.2717, 3.953681], [1.5543, 4.3803, 4.369869], [4.3803, 4.0977, 3.953681], [-0.282593, 0.0, 6.242663], [3.108593, 2.826, 6.242663], [0.0, 0.0, 0.0], [2.826, 2.826, 0.0], [0.0, 0.0, 4.161775], [2.826, 2.826, 4.161775], [2.826, 0.0, 2.080888], [0.0, 2.826, 2.080888], [2.826, 0.0, 6.242663], [0.0, 2.826, 6.242663]]}, "structure_after_relaxing_A": {"symbols": ["O", "O", "O", "O", "O", "O", "O", "O", "O", "O", "O", "O", "Hf", "Hf", "Hf", "Ti", "Ba", "Pb", "Ba", "Pb"], "cell": [[5.652, 0.0, 0.0], [0.0, 5.652, 0.0], [-0.008573, -0.018139, 8.394118]], "positions": [[1.101009, 1.699522, 8.319441], [3.949808, 1.125317, 0.006026], [1.693619, 4.508544, 8.388092], [4.542419, 3.934339, 0.074677], [0.049703, 0.081478, 2.106135], [2.695774, 2.787986, 2.143945], [1.50203, 1.395684, 4.254738], [4.239067, 1.493914, 4.184288], [1.40436, 4.139947, 4.20983], [4.141397, 4.238177, 4.13938], [5.593724, -0.099617, 6.287983], [2.947654, 2.845875, 6.250173], [0.0, -0.0, 0.0], [2.826, 2.826, 0.0], [-0.004286, -0.00907, 4.197059], [2.821714, 2.81693, 4.197059], [2.846289, -0.019934, 2.169855], [0.121694, 2.763054, 2.13468], [2.797138, 0.001795, 6.224263], [-0.130266, 2.870806, 6.259439]]}}], "superlattice": {"thicknesses_A": {"Ba₀.₅Pb₀.₅Hf₀.₇₅Ti₀.₂₅O₃": 23.1, "KNbO₃": 26.0}, "atoms_held": [1, 3, 6, 8, 11, 14, 17, 20, 23, 26, 29, 31, 34, 36, 39, 42, 45, 48, 51, 53, 56, 59, 63, 66, 70, 73, 76, 79, 82, 85, 89, 92, 95, 98, 102, 105, 108, 111, 115, 118], "structure_before_relaxing_A": {"symbols": ["O", "O", "O", "O", "O", "O", "O", "O", "O", "O", "O", "O", "O", "O", "O", "O", "O", "O", "O", "O", "O", "O", "O", "O", "O", "O", "O", "O", "O", "O", "O", "O", "O", "Hf", "Hf", "Hf", "Hf", "Hf", "Hf", "Hf", "Hf", "Ti", "Ti", "Ti", "Ba", "Ba", "Ba", "Pb", "Pb", "Pb", "Ba", "Ba", "Pb", "Pb", "Pb", "O", "O", "O", "O", "O", "O", "O", "O", "O", "O", "O", "O", "O", "O", "O", "O", "O", "O", "O", "O", "O", "O", "O", "O", "O", "O", "O", "O", "O", "O", "O", "O", "O", "O", "O", "O", "O", "O", "O", "Nb", "Nb", "Nb", "Nb", "Nb", "Nb", "Nb", "Nb", "Nb", "Nb", "Nb", "Nb", "Nb", "K", "K", "K", "K", "K", "K", "K", "K", "K", "K", "K", "K", "K"], "cell": [[5.652, 0.0, 0.0], [0.0, 5.652, 0.0], [-0.023576, -0.049882, 49.058673]], "positions": [[1.086006, 1.667779, 48.983996], [1.101009, 1.699522, 8.319441], [1.092436, 1.681383, 16.713559], [3.941235, 1.107178, 8.400144], [3.932662, 1.089039, 16.794262], [1.678616, 4.476801, 49.052647], [1.693619, 4.508544, 8.388092], [1.685046, 4.490405, 16.78221], [4.533846, 3.9162, 8.468795], [4.525273, 3.898061, 16.862913], [0.049703, 0.081478, 2.106135], [0.04113, 0.063339, 10.500253], [0.032557, 0.0452, 18.894371], [2.695774, 2.787986, 2.143945], [2.687201, 2.769847, 10.538063], [2.678628, 2.751708, 18.932181], [1.50203, 1.395684, 4.254738], [1.493457, 1.377545, 12.648856], [1.484884, 1.359406, 21.042974], [4.239067, 1.493914, 4.184288], [4.230494, 1.475775, 12.578406], [4.221921, 1.457636, 20.972524], [1.40436, 4.139947, 4.20983], [1.395787, 4.121808, 12.603948], [1.387214, 4.103669, 20.998066], [4.141397, 4.238177, 4.13938], [4.132824, 4.220038, 12.533498], [4.124251, 4.201899, 20.927616], [5.593724, 5.552383, 6.287983], [5.585151, 5.534244, 14.682101], [2.947654, 2.845875, 6.250173], [2.939081, 2.827736, 14.644291], [2.930508, 2.809597, 23.038409], [-0.0, 0.0, -0.0], [5.643427, 5.633861, 8.394118], [5.634854, 5.615722, 16.788236], [2.817427, 2.807861, 8.394118], [2.808854, 2.789722, 16.788236], [5.647714, 5.64293, 4.197059], [5.639141, 5.624791, 12.591177], [5.630568, 5.606652, 20.985295], [2.821714, 2.81693, 4.197059], [2.813141, 2.798791, 12.591177], [2.804568, 2.780652, 20.985295], [2.846289, 5.632066, 2.169855], [2.837716, 5.613927, 10.563973], [2.829143, 5.595788, 18.958091], [0.121694, 2.763054, 2.13468], [0.113121, 2.744915, 10.528798], [0.104548, 2.726776, 18.922916], [2.797138, 0.001795, 6.224263], [2.788565, 5.635656, 14.618381], [5.521734, 2.870806, 6.259439], [5.513161, 2.852667, 14.653557], [5.504588, 2.834528, 23.047675], [1.389533, 1.36305, 25.08167], [1.389533, 1.36305, 33.073931], [1.389533, 1.36305, 41.066192], [4.215533, 1.363186, 25.08211], [4.215533, 1.363186, 33.074371], [4.215533, 1.363186, 41.066632], [4.239109, 1.413068, 0.00022], [1.389315, 4.18905, 25.08167], [1.389315, 4.18905, 33.073931], [1.389315, 4.18905, 41.066192], [4.215315, 4.189186, 25.08211], [4.215315, 4.189186, 33.074371], [4.215315, 4.189186, 41.066632], [4.238891, 4.239068, 0.00022], [5.627916, 5.601771, 27.079955], [5.627916, 5.601771, 35.072216], [5.627916, 5.601771, 43.064477], [2.802932, 2.775771, 27.079955], [2.802932, 2.775771, 35.072216], [2.802932, 2.775771, 43.064477], [1.389533, 1.36305, 29.07824], [1.389533, 1.36305, 37.070501], [1.389533, 1.36305, 45.062762], [4.215533, 1.363186, 29.0778], [4.215533, 1.363186, 37.070061], [4.215533, 1.363186, 45.062322], [1.389315, 4.18905, 29.07824], [1.389315, 4.18905, 37.070501], [1.389315, 4.18905, 45.062762], [4.215315, 4.189186, 29.0778], [4.215315, 4.189186, 37.070061], [4.215315, 4.189186, 45.062322], [5.628932, 5.602465, 23.083825], [5.628932, 5.602465, 31.076086], [5.628932, 5.602465, 39.068347], [5.628932, 5.602465, 47.060608], [2.801916, 2.776465, 31.076086], [2.801916, 2.776465, 39.068347], [2.801916, 2.776465, 47.060608], [5.628424, 5.602118, 25.08189], [5.628424, 5.602118, 33.074151], [5.628424, 5.602118, 41.066412], [2.802424, 2.776118, 25.08189], [2.802424, 2.776118, 33.074151], [2.802424, 2.776118, 41.066412], [2.826, 2.826, 0.0], [5.628424, 5.602118, 29.07802], [5.628424, 5.602118, 37.070281], [5.628424, 5.602118, 45.062542], [2.802424, 2.776118, 29.07802], [2.802424, 2.776118, 37.070281], [2.802424, 2.776118, 45.062542], [2.801752, 5.601811, 27.079955], [2.801752, 5.601811, 35.072216], [2.801752, 5.601811, 43.064477], [5.629096, 2.775811, 27.079955], [5.629096, 2.775811, 35.072216], [5.629096, 2.775811, 43.064477], [2.803096, 5.602425, 23.083825], [2.803096, 5.602425, 31.076086], [2.803096, 5.602425, 39.068347], [2.803096, 5.602425, 47.060608], [5.627752, 2.776425, 31.076086], [5.627752, 2.776425, 39.068347], [5.627752, 2.776425, 47.060608]]}, "structure_after_relaxing_A": {"symbols": ["O", "O", "O", "O", "O", "O", "O", "O", "O", "O", "O", "O", "O", "O", "O", "O", "O", "O", "O", "O", "O", "O", "O", "O", "O", "O", "O", "O", "O", "O", "O", "O", "O", "Hf", "Hf", "Hf", "Hf", "Hf", "Hf", "Hf", "Hf", "Ti", "Ti", "Ti", "Ba", "Ba", "Ba", "Pb", "Pb", "Pb", "Ba", "Ba", "Pb", "Pb", "Pb", "O", "O", "O", "O", "O", "O", "O", "O", "O", "O", "O", "O", "O", "O", "O", "O", "O", "O", "O", "O", "O", "O", "O", "O", "O", "O", "O", "O", "O", "O", "O", "O", "O", "O", "O", "O", "O", "O", "O", "Nb", "Nb", "Nb", "Nb", "Nb", "Nb", "Nb", "Nb", "Nb", "Nb", "Nb", "Nb", "Nb", "K", "K", "K", "K", "K", "K", "K", "K", "K", "K", "K", "K", "K"], "cell": [[5.652, 0.0, 0.0], [0.0, 5.652, 0.0], [-0.023576, -0.049882, 49.058673]], "positions": [[1.458347, 1.369814, 49.164628], [1.101009, 1.699522, 8.319441], [1.138927, 1.633574, 16.738136], [3.941235, 1.107178, 8.400144], [3.949768, 1.094923, 16.81221], [1.451483, 4.164521, 49.187514], [1.693619, 4.508544, 8.388092], [1.695189, 4.484675, 16.798477], [4.533846, 3.9162, 8.468795], [4.543619, 3.873606, 16.807363], [0.003078, 0.038932, 2.133083], [0.04113, 0.063339, 10.500253], [-0.030975, -0.123207, 18.9138], [2.927573, 2.801046, 2.186743], [2.687201, 2.769847, 10.538063], [2.923324, 2.803066, 18.951858], [1.538788, 1.39331, 4.24126], [1.493457, 1.377545, 12.648856], [1.501532, 1.38837, 20.95831], [4.287357, 1.506423, 4.19035], [4.230494, 1.475775, 12.578406], [4.258295, 1.457652, 21.013207], [1.469857, 4.177285, 4.201281], [1.395787, 4.121808, 12.603948], [1.466796, 4.142432, 20.98425], [4.207223, 4.211719, 4.169738], [4.132824, 4.220038, 12.533498], [4.249376, 4.120254, 21.001883], [5.605905, 5.572909, 6.295477], [5.585151, 5.534244, 14.682101], [2.977149, 2.838081, 6.260231], [2.939081, 2.827736, 14.644291], [2.919329, 2.786505, 23.078227], [-0.011702, -0.016048, 0.045907], [5.643427, 5.633861, 8.394118], [5.632693, 5.621877, 16.801924], [2.817427, 2.807861, 8.394118], [2.787031, 2.792956, 16.761309], [5.6451, 5.643481, 4.208733], [5.639141, 5.624791, 12.591177], [5.63766, 5.630501, 21.026426], [2.76338, 2.819203, 4.173076], [2.813141, 2.798791, 12.591177], [2.730846, 2.789909, 20.932596], [2.801174, 5.635967, 2.142841], [2.837716, 5.613927, 10.563973], [2.79642, 5.629788, 18.978695], [-0.276626, 2.781948, 2.218347], [0.113121, 2.744915, 10.528798], [-0.213275, 2.885067, 18.952006], [2.801175, -0.000774, 6.229627], [2.788565, 5.635656, 14.618381], [5.457034, 2.857801, 6.262086], [5.513161, 2.852667, 14.653557], [5.341521, 2.808911, 22.874553], [1.430266, 1.363139, 25.062045], [1.389533, 1.36305, 33.073931], [1.393857, 1.327601, 41.065085], [4.266418, 1.377603, 25.060247], [4.215533, 1.363186, 33.074371], [4.20913, 1.326557, 41.064904], [4.231468, 1.461703, 0.134633], [1.433757, 4.199606, 25.068604], [1.389315, 4.18905, 33.073931], [1.392111, 4.145398, 41.066657], [4.272037, 4.176859, 25.061748], [4.215315, 4.189186, 33.074371], [4.212921, 4.14439, 41.066537], [4.219533, 4.192376, 0.142391], [5.630562, 5.606125, 27.070741], [5.627916, 5.601771, 35.072216], [5.62819, 5.600967, 43.04753], [2.808851, 2.778036, 27.073956], [2.802932, 2.775771, 35.072216], [2.80139, 2.768821, 43.071557], [1.352997, 1.364082, 29.074824], [1.389533, 1.36305, 37.070501], [1.393902, 1.396265, 45.064038], [4.182022, 1.363131, 29.074556], [4.215533, 1.363186, 37.070061], [4.212035, 1.399086, 45.062168], [1.353278, 4.192838, 29.074221], [1.389315, 4.18905, 37.070501], [1.392068, 4.212749, 45.061484], [4.182049, 4.193223, 29.07399], [4.215315, 4.189186, 37.070061], [4.207612, 4.215594, 45.059296], [5.648424, 5.591964, 23.101702], [5.617995, 5.602937, 31.075868], [5.628932, 5.602465, 39.068347], [5.625175, 5.614081, 47.018253], [2.792778, 2.777193, 31.079885], [2.801916, 2.776465, 39.068347], [2.806082, 2.784859, 47.094928], [5.520124, 5.610412, 25.087155], [5.628424, 5.602118, 33.074151], [5.62839, 5.716526, 41.083499], [2.669932, 2.783059, 25.028169], [2.802424, 2.776118, 33.074151], [2.802269, 2.885045, 41.035123], [2.793139, 2.812726, -0.041942], [5.74765, 5.604383, 29.08526], [5.628424, 5.602118, 37.070281], [5.627493, 5.477463, 45.095029], [2.923184, 2.778085, 29.052333], [2.802424, 2.776118, 37.070281], [2.801913, 2.657608, 45.008492], [2.807962, 5.605264, 27.07444], [2.801752, 5.601811, 35.072216], [2.802037, 5.592466, 43.058209], [5.63166, 2.78033, 27.074966], [5.629096, 2.775811, 35.072216], [5.628184, 2.774942, 43.059783], [2.766281, 5.611838, 23.013685], [2.830023, 5.603038, 31.083516], [2.803096, 5.602425, 39.068347], [2.802746, 5.56999, 47.064439], [5.654489, 2.777392, 31.083425], [5.627752, 2.776425, 39.068347], [5.617377, 2.736848, 47.080237]]}}, "run_times": ["r²SCAN relaxation of a strained layer in the DFT code, 4 runs (20 atoms): 16 to 189 s each on 16 vCPUs (AMD EPYC, Intel Xeon).", "r²SCAN bands and permittivity of a strained layer in the DFT code, 2 runs (20 atoms): 78 to 319 s each on 16 vCPUs (Intel Xeon).", "r²SCAN, HSE06, dielectric-dependent hybrid and spin–orbit levels of a strained layer in the DFT code, 2 runs (20 atoms): 92 to 220 s each on 16 vCPUs (AMD EPYC).", "r²SCAN relaxation of the superlattice (120 atoms): 520 s on 16 vCPUs (Intel Xeon)."]}